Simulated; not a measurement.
{"formula": "Ag2BeSnS4", "space_group": "I-4", "property": "surface energy and band edges", "of": {"face": "(1 1 0)", "terminations": ["half a plane of S, with AgSn at 0.26 Å beneath it as cut", "half a plane of S, with AgBeS2 at 1.76 Å beneath it as cut"]}, "method": {"name": "r²SCAN on a slab", "program": "dft"}, "notes": ["The cut leaves half of one plane on each side, and a face that ends in a whole plane can have very different values.", "The cut breaks 7.2 Ag–S (2.55 to 2.57 Å), 3.6 Sn–S (2.42 Å) and 1.2 Be–S (2.12 Å) bonds per nm², for the two new faces together.", "The slab's two sides differ, so its energy and stress are their means, and any pair of numbers is in the order of the terminations.", "The slab is bare and stoichiometric. A learned potential (PET-OMat) chose its cut.", "The values leave out spin–orbit coupling.", "The remaining notes are on the crystal's structure and ground state.", "r²SCAN puts Cu's and Ag's filled d levels too high, so such a compound's gap is typically 0.6 to 1.1 eV too narrow, and can close."], "caution": "Some of these results are doubtful; see the notes after them.", "structure": {"cell": {"a": 5.734, "c": 10.32}, "sites": [["Ag", "2a", 0, 0, 0], ["Ag", "2c", 0, 0.5, 0.25], ["Be", "2b", 0, 0, 0.5], ["Sn", "2d", 0, 0.5, 0.75], ["S", "8g", 0.2079, 0.2273, 0.6133]], "relaxed_in": "r²SCAN", "starting_structure": "a calculated one from the Alexandria database", "slab": {"atoms": 80, "thickness_A": 20.3, "surface_cell": {"a": 8.11, "b": 10.32, "gamma": 90.0}}}, "values": {"mean_surface_energy_J_per_m2": null, "ionisation_energy_eV": null, "electron_affinity_eV": null}, "ground_state": {"method": "r²SCAN", "program": "dft", "energy_above_hull_meV_per_atom": 2, "magnetic_order": "none"}, "notes_on_the_results": {"notes": ["As cut, the slab has an electric field inside, from a polar cut or from charge that passes between its sides, and it wasn't relaxed. Another termination of this face needn't have one. Such a field tilts a slab's levels, and makes its energy depend on its thickness. So its figures are unreliable, and none is given as a value."], "on_the_method": {"known_error": "None applies, since it gives no value."}}, "run_times": {"this_property": ["The learned potential PET-OMat, first guess at the structure, which DFT may not use (8 atoms): 12 s on 4 vCPUs (AMD EPYC).", "The learned potential PET-OMat, screening and relaxations of candidate slabs, 6 runs (at most 128 atoms): from 66 s (1 face) to 9.2 min (14 faces) on 16 vCPUs, summing to 17 min.", "r²SCAN single point, 35 runs: from 15 s (32 atoms, 6 k-points, cell with vacuum) to 16 min (96 atoms, 35 k-points, cell with vacuum) on 16 vCPUs, summing to 80 min.", "r²SCAN single point, 12 runs: from 11 s (8 atoms, 96 k-points) to 52 s (32 atoms, 8 k-points, cell with vacuum) on 4 vCPUs (Intel Xeon), summing to 5.1 min.", "r²SCAN relaxation in a fixed cell, 6 runs (cell with vacuum): from 22 s (48 atoms, 6 k-points, 6 steps) to 75 s (48 atoms, 12 k-points, 7 steps) on 16 vCPUs, summing to 4.6 min.", "r²SCAN single point with band energies, 3 runs (48 atoms, cell with vacuum): from 89 s to 2.1 min (both of those: 15 k-points, bands at 22 k-points) on 16 vCPUs (Intel Xeon), summing to 5.2 min.", "r²SCAN single point with band energies, 2 runs (8 atoms, bands at 1 k-point): 9 s (5×5×5 k-mesh) and 10 s (4×4×4 k-mesh) on 4 vCPUs (Intel Xeon).", "HSE06 single point with band energies (8 atoms, 5×5×5 k-mesh, bands at 3 k-points): 51 s on 16 vCPUs (Intel Xeon).", "HSE06 single point, 3 runs (32 atoms, 6 k-points, cell with vacuum): 2.5 to 3.1 min each on 16 vCPUs (Intel Xeon), summing to 8.2 min.", "Together these used 31 vCPU-hours.", "These runs were for 11 cuts of its faces together."]}}